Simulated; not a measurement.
{"formula": "NiRh4In5", "space_group": "P4/mmm", "property": "relaxed structure and formation energy", "method": {"name": "r²SCAN", "program": "dft", "known_error": "On alloys and other crystals with few anions or none in our tests, it missed measured formation enthalpies by 0.05 eV per atom and volumes by 1.5% on average. Its competing phases and elements may have used any of our builds. Put on one zero, their energies agreed within 0.13 meV per atom in nine of ten, but about one magnetic run in fifty ended in another state."}, "notes": ["A learned potential took the relaxation's first steps, and DFT finished it. No distortion of lower symmetry was looked for, except any that an order of spins or orbitals brings, so the crystal may be unstable against one.", "The hull is built from a list of measured and predicted phases of these elements, in the same method. Most of those were relaxed by a learned potential and then loosely by DFT, which in a few left the potential's cell as it was.", "In our tests the cohesive energies of 22 transition metals missed by 0.4 eV per atom on average, and a compound carries its elements' errors in proportion.", "The states at the Fermi level are averaged over about 0.1 eV.", "A label such as Rh1 counts that element's sites, in the structure's order.", "The formation energy is relative to ferromagnetic fcc Ni, fcc Rh and tetragonal In.", "Our list of phases has no other structure of this formula, so none was compared."], "structure": {"cell": {"a": 3.162, "c": 16.193}, "sites": [["Ni", "1a", 0, 0, 0], ["Rh", "2g", 0, 0, 0.1967], ["Rh", "2g", 0, 0, 0.3991], ["In", "1d", 0.5, 0.5, 0.5], ["In", "2h", 0.5, 0.5, 0.0943], ["In", "2h", 0.5, 0.5, 0.2972]], "relaxed_in": "r²SCAN", "before_relaxation": {"source": "a calculated one from the Alexandria database", "space_group": "P4/mmm", "cell": {"a": 3.179, "c": 16.614}, "sites": [["Ni", "1a", 0, 0, 0], ["Rh", "2g", 0, 0, 0.196], ["Rh", "2g", 0, 0, 0.3986], ["In", "1d", 0.5, 0.5, 0.5], ["In", "2h", 0.5, 0.5, 0.0945], ["In", "2h", 0.5, 0.5, 0.2971]]}}, "values": {"formation_energy_eV_per_atom": -0.434, "energy_above_hull_meV_per_atom": 26, "cohesive_energy_eV_per_atom": 4.27, "band_gap_eV": 0.0, "states_at_fermi_level_per_eV_per_atom": 0.38, "unenhanced_sommerfeld_coefficient_mJ_per_K2_per_mol_of_atoms": 0.9, "density_g_per_cm3": 10.71, "volume_Å3_per_atom": 16.19, "magnetic_order": "none", "dimensions_of_bonding": 3, "is_polar": false, "nearest_neighbours_Å": {"Ni–In": 2.71, "Rh–In": 2.77}, "neighbours": {"Ni": "8 In at 2.71 Å, 4 Ni at 3.16 Å and 2 Rh at 3.19 Å", "Rh1": "8 In (4 at 2.77 and 4 at 2.78 Å), 4 Rh at 3.16 Å and 1 Ni at 3.19 Å", "Rh2": "8 In (4 at 2.77 and 4 at 2.78 Å) and 4 Rh at 3.16 Å", "In1": "8 Rh at 2.77 Å and 4 In at 3.16 Å", "In2": "4 Ni at 2.71 Å, 4 Rh at 2.78 Å and 5 In (1 at 3.06 and 4 at 3.16 Å)", "In3": "8 Rh (4 at 2.77 and 4 at 2.78 Å) and 4 In at 3.16 Å"}, "lowest_mixture_of_other_formulas": [{"formula": "Rh5In6", "space_group": "P-3m1", "share_of_atoms": 0.88, "formation_energy_eV_per_atom": -0.512, "structure_is_from": "our own calculations"}, {"formula": "Ni", "share_of_atoms": 0.08}, {"formula": "NiIn", "space_group": "P6/mmm", "share_of_atoms": 0.04, "formation_energy_eV_per_atom": -0.222, "structure_is_from": "the Materials Project"}], "energy_above_that_mixture_meV_per_atom": 26}, "notes_on_the_results": {"notes": ["The relaxed crystal is itself among the listed phases, one from Alexandria.", "No lower state came from starting with parallel or opposed spins."]}, "run_times": {"relaxation_and_ground_state": ["The learned potential PET-OMat, first guess at the structure, which DFT may not use (10 atoms): 11 s on 4 vCPUs (AMD EPYC).", "r²SCAN single point, 10 runs: from 5 s (10 atoms, 256 k-points, light settings) to 70 s (20 atoms, 128 k-points, spin-polarised, light settings) on 4 vCPUs, summing to 4.7 min.", "r²SCAN relaxation (10 atoms, 288 k-points, 6 steps): 22 s on 4 vCPUs (AMD EPYC).", "r²SCAN single point with band energies (10 atoms, 324 k-points, bands at 162 k-points): 18 s on 4 vCPUs (AMD EPYC 9R45).", "Together these used 22 vCPU-minutes."]}}